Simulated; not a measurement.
{"formula": "Mg3TiIr2", "space_group": "Fd-3m", "property": "Mössbauer parameters", "of": {"nucleus": "193Ir"}, "method": {"name": "r²SCAN", "program": "dft", "known_error": "These runs use's own PAW data, which differ from the ground state's."}, "notes": ["Spin–orbit coupling is left out, which can move the gradients at and beside Ir. In our tests it moved some heavy elements' by next to nothing, and Bi's in Bi₂Se₃ by over half."], "values": {"sites": {"Ir": {"isomer_shift_mm_per_s": 1.01, "quadrupole_splitting_mm_per_s": -1.2, "Vzz_1e21_V_per_m2": -7.77, "asymmetry": 0, "Vzz_axis": "along ⟨111⟩"}}}, "structure": {"origin_choice": 2, "cell": {"a": 11.886}, "sites": [["Mg", "48f", 0.4261, 0.125, 0.125], ["Ti", "16c", 0, 0, 0], ["Ir", "32e", 0.2117, 0.2117, 0.2117]], "relaxed_in": "r²SCAN", "starting_structure": "a guess, made by putting other elements into another crystal's structure, and relaxing or resizing it with learned potentials"}, "ground_state": {"method": "r²SCAN", "program": "dft", "energy_above_hull_meV_per_atom": 0, "magnetic_order": "none"}, "notes_on_the_results": {"notes": ["The parameters are for atoms at rest. Velocities are for the γ ray of 73 keV. The splitting has the sign of eQVzz, for the ground level's tabulated quadrupole moment Q of +751 mb (Stone, IAEA, INDC(NDS)-0833, 2021).", "By Löwdin's projections in the DFT code, Ir's d orbitals hold 8.37 electrons, and dxy + dx²−y² − (dxz + dyz)/2 − dz² is −0.02, with z along the axis of Vzz. These counts move charge from anions to cations, so they compare only between sites with like neighbours, and to about 0.03 electron. A positive imbalance makes Vzz more positive, but uneven p orbitals, which aren't counted, often outweigh it.", "The isomer shift is against Ir metal, from the density at the nucleus by a straight line that is fitted to the measured shifts of 7 sites. So few sites make the known error itself unsure, and five of them are complex ions, which we calculated in salts of our own choice."]}, "run_times": {"this_property": ["r²SCAN single point with electric field gradients (24 atoms, 8×8×8 k-mesh): 1.9 min on 4 vCPUs (Intel Xeon).", "r²SCAN single point with electric field gradients on a coarser k-mesh as a check (24 atoms, 6×6×6 k-mesh): 71 s on 4 vCPUs (Intel Xeon).", "r²SCAN single point (24 atoms, 6×6×6 k-mesh): 53 s on 4 vCPUs (Intel Xeon).", "Together these used 16 vCPU-minutes."]}}